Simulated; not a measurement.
{"formula": "V2CoNi6", "space_group": "Fmmm", "property": "altermagnetism and spin splitting", "method": {"name": "r²SCAN", "program": "dft", "known_error": "Its classing of a given order agreed with a second analysis for all 137 antiferromagnets in our tests, so it is as sure as the calculated order and structure."}, "notes": ["In the calculated order, spins are opposed in all of the Co–V pairs at 2.43 Å and in none of the V–V pairs at 2.67 Å. The real crystal's pattern can be another.", "The remaining notes are on the crystal's structure and ground state.", "r²SCAN puts the magnetic metals Cr, Fe and Co too low in energy beside many of their compounds, so one that has been made can seem unstable, most of all where that element is among its competing phases.", "r²SCAN can give a metal moments that are too large, or that the real one lacks, and can choose the wrong order."], "structure": {"cell": {"a": 3.527, "b": 10.446, "c": 10.692}, "sites": [["V", "8i", 0, 0, 0.3439], ["Co", "4a", 0, 0, 0], ["Ni", "8h", 0, 0.3308, 0], ["Ni", "16m", 0, 0.1644, 0.1686]], "relaxed_in": "r²SCAN", "starting_structure": "a calculated one from the Alexandria database"}, "values": {"is_altermagnet": false, "largest_spin_moment_within_a_sphere_μB": 1.34}, "ground_state": {"method": "r²SCAN", "program": "dft", "energy_above_hull_meV_per_atom": 104, "magnetic_order": "antiferromagnetic"}, "notes_on_the_results": {"notes": ["It isn't an altermagnet, since a translation takes one spin's atoms to the other's, which makes the two spins' bands the same at every k-point. None of the orders that were searched is one."]}}